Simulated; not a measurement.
{"formula": "Cu5PSe4Cl2", "space_group": "Amm2", "property": "refractive index and optical absorption", "method": {"name": "r²SCAN by independent particles, moved to HSE06's gap, without excitons, local fields, phonons or spin–orbit coupling", "program": "dft", "known_error": "In our tests on 54 crystals with direct gaps over 1.2 eV, it missed the refractive index measured below the gap by 3% on average, while Abbe numbers were about a quarter too high, and absorption near the edge was often only half the measured."}, "notes": ["Local fields, which are strong in a molecule or a molecular ion, would lower the index most along its bonds, and can halve the birefringence.", "The onsets share the error of HSE06's gap. In our tests on 80 compounds of Cu or Ag, HSE06 missed the measured gap by 0.35 eV on average, and was usually too narrow.", "The remaining notes are on the crystal's structure and ground state.", "r²SCAN binds monovalent Cu in halides too weakly against divalent Cu and the metal, by 0.3 to 0.5 eV for each Cu atom in our tests against measurement. So it makes the real CuCl, CuBr and CuI unstable, and halides with less Cu too stable.", "r²SCAN puts Cu's and Ag's filled d levels too high, so such a compound's gap is typically 0.6 to 1.1 eV too narrow, and can close."], "values": {"refractive_index_at_long_wavelengths": 2.87, "electronic_permittivity": 8.22, "refractive_index_at_589_nm": 3.53, "refractive_index_at_589_nm_by_polarisation": {"along a": 3.52, "along b": 3.64, "along c": 3.43}, "birefringence_at_long_wavelengths": 0.106, "birefringence_at_589_nm": 0.215, "abbe_number": null, "onset_of_direct_absorption_at_1_per_μm_eV": 1.92, "onset_above_band_gap_eV": 0.08, "onset_of_direct_absorption_at_10_per_μm_eV": 2.25, "direct_absorption_at_589_nm_per_μm": 5.1, "efficiency_of_an_ideal_solar_cell_0.5_μm_thick_by_direct_absorption_percent": 23.6}, "structure": {"cell": {"a": 7.15, "b": 10.942, "c": 5.923}, "sites": [["Cu", "2a", 0, 0, 0], ["Cu", "8f", 0.2859, 0.1734, 0.4778], ["P", "2b", 0.5, 0, 0.9218], ["Se", "4c", 0.2399, 0, 0.713], ["Se", "4e", 0.5, 0.1728, 0.1371], ["Cl", "4d", 0, 0.1642, 0.2653]], "relaxed_in": "r²SCAN", "starting_structure": "a calculated one from the Alexandria database"}, "ground_state": {"method": "r²SCAN", "program": "dft", "energy_above_hull_meV_per_atom": 57, "magnetic_order": "none"}, "notes_on_the_results": {"notes": ["Every transition is moved up by 0.89 eV, which makes the least direct gap 1.87 eV, as in HSE06. The band gap in HSE06 is 1.84 eV, and without phonons nothing is absorbed between the two.", "The transition across r²SCAN's least direct gap, at Γ, is allowed: its Kane energy 2|p|²/m is 1.74 eV, as a mean over polarisations (0.00 along a, 5.2 along b and 0.00 along c). Another strong transition lies only 0.07 eV higher, and isn't counted.", "Some polarisation reaches 1 per μm at 1.88 eV, and at 2.09 eV all of them do, a spread of 0.21 eV. By axis, it is first reached at 2.09 eV along a, 1.88 eV along b and 1.96 eV along c.", "Up to 9 eV, the mean ε₂, smoothed by 0.1 eV, has peaks of 11 at 3.7 eV and 7.8 at 7.0 eV.", "Light of 589 nm lies above the direct gap, so the index there is the real part of a complex one, which we haven't tested and which can change fast with the wavelength. The mean index doesn't rise from 656 nm to 486, where it is 3.37 and 3.22, so it has no Abbe number.", "Sunlight (AM1.5G) offers 18.6 mA/cm² above the band gap of 1.84 eV, of which a film 500 nm thick on a mirror, with no reflection at its front, absorbs 16.7. With only the radiative loss of a perfect absorber with that gap, a film's efficiency would be 23.6%."]}, "run_times": {"this_property": ["HSE06 single point with band energies (12 atoms, 90 k-points, bands at 6 k-points): 4.4 min on 16 vCPUs (Intel Xeon).", "r²SCAN single point with independent-particle optics (12 atoms, 144 k-points, 36-point k-mesh for the optics, 135 bands, k·p interpolation between the k-points): 2.4 min on 4 vCPUs (Intel Xeon).", "r²SCAN single point with independent-particle optics (12 atoms, 144 k-points, 1 k-point for the optics, 18 empty bands): 71 s on 4 vCPUs (Intel Xeon).", "Together these used 85 vCPU-minutes."]}}